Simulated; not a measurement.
{"series": "Ions by the loss of H from SnHX3, in the gas", "what_changes": "the ligand X", "about": "These values are gathered from the members' own records, and the series may have further members that aren't given here. A pair of members is compared in the methods that have both. The methods disagree on it if two put it in opposite orders, each by more than any stated margin, and it's otherwise too close to tell if one is within that margin. Signs are counted likewise. A percentage is null where the mean size is within the margin. Agreement between methods doesn't show that they're right.", "quantities": [{"quantity": "the threshold at 0 K of dissociative attachment, with the electron on what is lost, in eV", "methods_and_checks": ["A threshold is the least energy that an electron has to bring for the parts at rest, with no barrier or resonance calculated, and a negative one means that the step gives out energy. Single points in PySCF, in a triple-zeta basis with diffuse functions (quadruple zeta for CCSD(T)), on ωB97X-D3(BJ) structures, with a shared spin–orbit shift and, unless the value is vertical, zero-point energy. A member may never have been made. Each ion has the lowest form that any start reached. Other isomers weren't searched for, and may lie lower. Thresholds of attachment aren't checked against measurements."], "members": [{"member": "e⁻ + SnHMe3 → SnMe3 + H⁻ (X = Me)", "ωB97M-V": 2.48, "PBE0-D3(BJ)": 2.54, "r²SCAN-D4": 2.44, "B2GP-PLYP-D3(BJ)": 2.65, "CCSD(T)": 2.55}, {"member": "e⁻ + SnHEt3 → SnEt3 + H⁻ (X = Et)", "ωB97M-V": 2.45, "PBE0-D3(BJ)": 2.5, "r²SCAN-D4": 2.39, "B2GP-PLYP-D3(BJ)": 2.62, "CCSD(T)": 2.51}, {"member": "e⁻ + SnHCl3 → SnCl3 + H⁻ (X = Cl)", "ωB97M-V": 2.18, "PBE0-D3(BJ)": 2.21, "r²SCAN-D4": 2.1, "B2GP-PLYP-D3(BJ)": 2.33, "CCSD(T)": 2.27}, {"member": "e⁻ + SnHBr3 → SnBr3 + H⁻ (X = Br)", "ωB97M-V": 2.06, "PBE0-D3(BJ)": 2.08, "r²SCAN-D4": 1.97, "B2GP-PLYP-D3(BJ)": 2.19, "CCSD(T)": 2.14}, {"member": "e⁻ + SnHI3 → SnI3 + H⁻ (X = I)", "ωB97M-V": 1.93, "PBE0-D3(BJ)": 1.93, "r²SCAN-D4": 1.82, "B2GP-PLYP-D3(BJ)": 2.03, "CCSD(T)": 1.98}, {"member": "e⁻ + SnH(NH2)3 → Sn(NH2)3 + H⁻ (X = NH2, amido)", "ωB97M-V": 2.22, "PBE0-D3(BJ)": 2.22, "r²SCAN-D4": 2.06, "B2GP-PLYP-D3(BJ)": 2.37, "CCSD(T)": 2.31}, {"member": "e⁻ + SnH(OH)3 → Sn(OH)3 + H⁻ (X = OH, hydroxo)", "ωB97M-V": 2.28, "PBE0-D3(BJ)": 2.31, "r²SCAN-D4": 2.18, "B2GP-PLYP-D3(BJ)": 2.45, "CCSD(T)": 2.38}, {"member": "e⁻ + SnH(OMe)3 → Sn(OMe)3 + H⁻ (X = OMe, methoxo)", "ωB97M-V": 2.23, "PBE0-D3(BJ)": 2.23, "r²SCAN-D4": 2.06, "B2GP-PLYP-D3(BJ)": 2.39, "CCSD(T)": 2.33}], "agreement": {"margin": 0.05, "all methods": {"on_each_member's_sign": {"agree": 8, "disagree": 0}, "on_each_pair's_order": {"agree": 23, "disagree": 0, "too_close_to_tell": 5}}, "PBE0-D3(BJ) against ωB97M-V": {"on_each_member's_sign": {"agree": 8, "disagree": 0}, "on_each_pair's_order": {"agree": 23, "disagree": 0, "too_close_to_tell": 5}, "mean_difference": 0.0237, "mean_absolute_difference_as_percent_of_the_mean_size": 1.1, "mean_absolute_difference_in_changes_between_members_as_percent_of_their_mean_size": 12.6}, "r²SCAN-D4 against ωB97M-V": {"on_each_member's_sign": {"agree": 8, "disagree": 0}, "on_each_pair's_order": {"agree": 23, "disagree": 0, "too_close_to_tell": 5}, "mean_difference": -0.101, "mean_absolute_difference_as_percent_of_the_mean_size": 4.5, "mean_absolute_difference_in_changes_between_members_as_percent_of_their_mean_size": 24.7}, "B2GP-PLYP-D3(BJ) against ωB97M-V": {"on_each_member's_sign": {"agree": 8, "disagree": 0}, "on_each_pair's_order": {"agree": 23, "disagree": 0, "too_close_to_tell": 5}, "mean_difference": 0.15, "mean_absolute_difference_as_percent_of_the_mean_size": 6.7, "mean_absolute_difference_in_changes_between_members_as_percent_of_their_mean_size": 12.4}, "CCSD(T) against ωB97M-V": {"on_each_member's_sign": {"agree": 8, "disagree": 0}, "on_each_pair's_order": {"agree": 23, "disagree": 0, "too_close_to_tell": 5}, "mean_difference": 0.08, "mean_absolute_difference_as_percent_of_the_mean_size": 3.6, "mean_absolute_difference_in_changes_between_members_as_percent_of_their_mean_size": 10.1}}}, {"quantity": "the threshold at 0 K of dissociative ionisation, in eV", "methods_and_checks": ["A threshold is the least energy that an electron has to bring for the parts at rest, with no barrier or resonance calculated, and a negative one means that the step gives out energy. Single points in PySCF, in a triple-zeta basis with diffuse functions (quadruple zeta for CCSD(T)), on ωB97X-D3(BJ) structures, with a shared spin–orbit shift and, unless the value is vertical, zero-point energy. A member may never have been made. Each ion has the lowest form that any start reached. Other isomers weren't searched for, and may lie lower. The check that follows covers only the members that are marked as within it. On 16 measured thresholds of dissociative ionisation (of halomethanes, three hydrides and three carbonyls), ωB97M-V is off by a mean of 0.25 eV (2.1%), which passes the limit of 3% that was set beforehand, as do its trends."], "members": [{"member": "e⁻ + SnHMe3 → SnMe3⁺ + H + 2 e⁻ (X = Me)", "ωB97M-V": 9.55, "PBE0-D3(BJ)": 9.42, "r²SCAN-D4": 9.52, "B2GP-PLYP-D3(BJ)": 9.45, "CCSD(T)": 9.63}, {"member": "e⁻ + SnHEt3 → SnEt3⁺ + H + 2 e⁻ (X = Et)", "ωB97M-V": 9.32, "PBE0-D3(BJ)": 9.16, "r²SCAN-D4": 9.25, "B2GP-PLYP-D3(BJ)": 9.21, "CCSD(T)": 9.39}, {"member": "e⁻ + SnHCl3 → SnCl3⁺ + H + 2 e⁻ (X = Cl)", "ωB97M-V": 11.61, "PBE0-D3(BJ)": 11.49, "r²SCAN-D4": 11.56, "B2GP-PLYP-D3(BJ)": 11.52, "CCSD(T)": 11.64}, {"member": "e⁻ + SnHBr3 → SnBr3⁺ + H + 2 e⁻ (X = Br)", "ωB97M-V": 11.08, "PBE0-D3(BJ)": 10.93, "r²SCAN-D4": 10.99, "B2GP-PLYP-D3(BJ)": 10.93, "CCSD(T)": 11.08}, {"member": "e⁻ + SnHI3 → SnI3⁺ + H + 2 e⁻ (X = I)", "ωB97M-V": 10.43, "PBE0-D3(BJ)": 10.23, "r²SCAN-D4": 10.27, "B2GP-PLYP-D3(BJ)": 10.18, "CCSD(T)": 10.34}, {"member": "e⁻ + SnH(NH2)3 → Sn(NH2)3⁺ + H + 2 e⁻ (X = NH2, amido)", "note": "Sn(NH2)3⁺ keeps 2 imaginary modes, of up to 77i cm⁻¹, which pushing the atoms that way didn't remove.", "ωB97M-V": 9.54, "PBE0-D3(BJ)": 9.42, "r²SCAN-D4": 9.53, "B2GP-PLYP-D3(BJ)": 9.46, "CCSD(T)": 9.62}, {"member": "e⁻ + SnH(OH)3 → Sn(OH)3⁺ + H + 2 e⁻ (X = OH, hydroxo)", "ωB97M-V": 11.11, "PBE0-D3(BJ)": 10.96, "r²SCAN-D4": 11.01, "B2GP-PLYP-D3(BJ)": 11.01, "CCSD(T)": 11.12}, {"member": "e⁻ + SnH(OMe)3 → Sn(OMe)3⁺ + H + 2 e⁻ (X = OMe, methoxo)", "ωB97M-V": 10.62, "PBE0-D3(BJ)": 10.45, "r²SCAN-D4": 10.43, "B2GP-PLYP-D3(BJ)": 10.42, "CCSD(T)": 10.57}], "agreement": {"margin": 0.05, "all methods": {"on_each_member's_sign": {"agree": 8, "disagree": 0}, "on_each_pair's_order": {"agree": 26, "disagree": 0, "too_close_to_tell": 2}}, "PBE0-D3(BJ) against ωB97M-V": {"on_each_member's_sign": {"agree": 8, "disagree": 0}, "on_each_pair's_order": {"agree": 26, "disagree": 0, "too_close_to_tell": 2}, "mean_difference": -0.15, "mean_absolute_difference_as_percent_of_the_mean_size": 1.4, "mean_absolute_difference_in_changes_between_members_as_percent_of_their_mean_size": 3.1}, "r²SCAN-D4 against ωB97M-V": {"on_each_member's_sign": {"agree": 8, "disagree": 0}, "on_each_pair's_order": {"agree": 26, "disagree": 0, "too_close_to_tell": 2}, "mean_difference": -0.0875, "mean_absolute_difference_as_percent_of_the_mean_size": 0.8, "mean_absolute_difference_in_changes_between_members_as_percent_of_their_mean_size": 7.3}, "B2GP-PLYP-D3(BJ) against ωB97M-V": {"on_each_member's_sign": {"agree": 8, "disagree": 0}, "on_each_pair's_order": {"agree": 26, "disagree": 0, "too_close_to_tell": 2}, "mean_difference": -0.135, "mean_absolute_difference_as_percent_of_the_mean_size": 1.3, "mean_absolute_difference_in_changes_between_members_as_percent_of_their_mean_size": 6.6}, "CCSD(T) against ωB97M-V": {"on_each_member's_sign": {"agree": 8, "disagree": 0}, "on_each_pair's_order": {"agree": 26, "disagree": 0, "too_close_to_tell": 2}, "mean_difference": 0.0163, "mean_absolute_difference_as_percent_of_the_mean_size": 0.5, "mean_absolute_difference_in_changes_between_members_as_percent_of_their_mean_size": 7.2}}}, {"quantity": "the threshold at 0 K of dissociative attachment, with the electron on what remains, in eV", "methods_and_checks": ["A threshold is the least energy that an electron has to bring for the parts at rest, with no barrier or resonance calculated, and a negative one means that the step gives out energy. Single points in PySCF, in a triple-zeta basis with diffuse functions (quadruple zeta for CCSD(T)), on ωB97X-D3(BJ) structures, with a shared spin–orbit shift and, unless the value is vertical, zero-point energy. A member may never have been made. Each ion has the lowest form that any start reached. Other isomers weren't searched for, and may lie lower. Thresholds of attachment aren't checked against measurements."], "members": [{"member": "e⁻ + SnHMe3 → SnMe3⁻ + H (X = Me)", "ωB97M-V": 1.69, "PBE0-D3(BJ)": 1.65, "r²SCAN-D4": 1.6, "B2GP-PLYP-D3(BJ)": 1.6, "CCSD(T)": 1.64}, {"member": "e⁻ + SnHEt3 → SnEt3⁻ + H (X = Et)", "ωB97M-V": 1.6, "PBE0-D3(BJ)": 1.57, "r²SCAN-D4": 1.51, "B2GP-PLYP-D3(BJ)": 1.53, "CCSD(T)": 1.55}, {"member": "e⁻ + SnHCl3 → SnCl3⁻ + H (X = Cl)", "ωB97M-V": -1.15, "PBE0-D3(BJ)": -1.2, "r²SCAN-D4": -1.2, "B2GP-PLYP-D3(BJ)": -1.29, "CCSD(T)": -1.14}, {"member": "e⁻ + SnHBr3 → SnBr3⁻ + H (X = Br)", "ωB97M-V": -1.19, "PBE0-D3(BJ)": -1.25, "r²SCAN-D4": -1.25, "B2GP-PLYP-D3(BJ)": -1.34, "CCSD(T)": -1.2}, {"member": "e⁻ + SnHI3 → SnI3⁻ + H (X = I)", "ωB97M-V": -1.22, "PBE0-D3(BJ)": -1.28, "r²SCAN-D4": -1.27, "B2GP-PLYP-D3(BJ)": -1.34, "CCSD(T)": -1.21}, {"member": "e⁻ + SnH(NH2)3 → Sn(NH2)3⁻ + H (X = NH2, amido)", "ωB97M-V": 0.98, "PBE0-D3(BJ)": 0.94, "r²SCAN-D4": 0.9, "B2GP-PLYP-D3(BJ)": 0.88, "CCSD(T)": 0.95}, {"member": "e⁻ + SnH(OH)3 → Sn(OH)3⁻ + H (X = OH, hydroxo)", "ωB97M-V": 0.04, "PBE0-D3(BJ)": 0.03, "r²SCAN-D4": 0.01, "B2GP-PLYP-D3(BJ)": -0.06, "CCSD(T)": 0.05}, {"member": "e⁻ + SnH(OMe)3 → Sn(OMe)3⁻ + H (X = OMe, methoxo)", "ωB97M-V": -0.13, "PBE0-D3(BJ)": -0.15, "r²SCAN-D4": -0.17, "B2GP-PLYP-D3(BJ)": -0.18, "CCSD(T)": -0.09}], "agreement": {"margin": 0.05, "all methods": {"on_each_member's_sign": {"agree": 7, "disagree": 0, "too_close_to_tell": 1}, "on_each_pair's_order": {"agree": 25, "disagree": 0, "too_close_to_tell": 3}}, "PBE0-D3(BJ) against ωB97M-V": {"on_each_member's_sign": {"agree": 7, "disagree": 0, "too_close_to_tell": 1}, "on_each_pair's_order": {"agree": 26, "disagree": 0, "too_close_to_tell": 2}, "mean_difference": -0.0388, "mean_absolute_difference_as_percent_of_the_mean_size": 3.9, "mean_absolute_difference_in_changes_between_members_as_percent_of_their_mean_size": 1.5}, "r²SCAN-D4 against ωB97M-V": {"on_each_member's_sign": {"agree": 7, "disagree": 0, "too_close_to_tell": 1}, "on_each_pair's_order": {"agree": 26, "disagree": 0, "too_close_to_tell": 2}, "mean_difference": -0.0613, "mean_absolute_difference_as_percent_of_the_mean_size": 6.1, "mean_absolute_difference_in_changes_between_members_as_percent_of_their_mean_size": 1.9}, "B2GP-PLYP-D3(BJ) against ωB97M-V": {"on_each_member's_sign": {"agree": 7, "disagree": 0, "too_close_to_tell": 1}, "on_each_pair's_order": {"agree": 25, "disagree": 0, "too_close_to_tell": 3}, "mean_difference": -0.103, "mean_absolute_difference_as_percent_of_the_mean_size": 10.3, "mean_absolute_difference_in_changes_between_members_as_percent_of_their_mean_size": 2.8}, "CCSD(T) against ωB97M-V": {"on_each_member's_sign": {"agree": 7, "disagree": 0, "too_close_to_tell": 1}, "on_each_pair's_order": {"agree": 26, "disagree": 0, "too_close_to_tell": 2}, "mean_difference": -0.00875, "mean_absolute_difference_as_percent_of_the_mean_size": 2.6, "mean_absolute_difference_in_changes_between_members_as_percent_of_their_mean_size": 2.6}}}]}